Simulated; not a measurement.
{"formula": "CuZn2AlSe4", "space_group": "I-42m", "property": "point defect", "of": {"defect": "F on Se's site"}, "method": {"name": "r²SCAN supercell at one k-point, searched from several starting structures in PBEsol, corrected for its size, and set against HSE06's band edges", "program": "VASP 6.6.1, with our DFT code for the band edges and the permittivity, and pydefect 0.10.1 for the correction", "known_error": "Twenty donors' levels were 0.15 eV from measured ones on average, but the seven deeper than 0.1 eV were 0.4 off and the worst 1.4; formation energies were 0.5 eV off for Schottky and Frenkel pairs, nearly all in halides, and a like calculation of neutral oxygen vacancies was 0.8 eV off."}, "notes": ["Charges from +1 to −1 were calculated, in a supercell of 48 atoms whose images lie 10.5 Å apart. There, at one mean-value k-point, away from Γ, VASP relaxed nine defect structures with PBEsol, and then, with r²SCAN, the best at each charge that the defect held. A relaxation stops, often at its first step in the second functional, once it is predicted to gain under 4 meV more in the first or 8 meV in the second, and that gain is counted. One that runs out of steps may have up to 50 meV left. The size correction (after Kumagai and Oba) uses a static permittivity of 9.3.", "F₂ is taken as no richer than at 1000 K and 1 bar, and all else is at 0 K.", "Only the nearest neighbours are listed, so longer bonds may be left out.", "The remaining notes are on the crystal's structure and ground state.", "r²SCAN puts Cu's and Ag's filled d levels too high, so such a compound's gap is typically 0.6 to 1.1 eV too narrow, and can close."], "caution": "Some of these results are doubtful; see the notes after them.", "structure": {"cell": {"a": 5.633, "c": 11.182}, "sites": [["Cu", "2a", 0, 0, 0], ["Zn", "4d", 0, 0.5, 0.25], ["Al", "2b", 0, 0, 0.5], ["Se", "8i", 0.2485, 0.2485, 0.3781]], "relaxed_in": "r²SCAN", "starting_structure": "a calculated one, made by putting other elements into a structure from the Materials Project or the Crystallography Open Database and relaxing it with the learned potential PET-OMat"}, "values": {"host_band_gap_eV": 2.24, "stable_charges": [1, -1], "transition_levels": [{"charges": "+1/-1", "above_valence_band_eV": 1.64, "below_conduction_band_eV": 0.59}], "formation_energy_with_fermi_level_at_valence_band_top_eV": {"+1": 1.09, "0": 3.17, "-1": 4.38}, "formation_energy_with_fermi_level_in_mid_gap_eV": 2.21, "growth_for_these_energies": {"favours_the_defect": "most", "chemical_potentials_from_elements_at_0_K_eV": {"F": -4.68, "Se": -0.79}, "in_equilibrium_with": ["elemental Cu", "solid ZnSe from the Materials Project", "solid AlF₃ from the Materials Project", "solid ZnAl₂Se₄ from the Materials Project"]}, "capture_of_a_carrier": {"charge_before": -1, "captures": "hole", "zero_phonon_line_eV": 1.2, "relaxation_energy_eV": 0.44, "mean_phonon_energy_meV": 16, "huang_rhys_factor": 26.9, "classical_barrier_to_nonradiative_capture_eV": 0.33, "emission_peak_if_radiative_eV": 0.76, "emission_width_at_300_K_eV": 0.36}}, "ground_state": {"method": "r²SCAN", "program": "our DFT code", "energy_above_hull_meV_per_atom": 0, "magnetic_order": "none"}, "notes_on_the_results": {"notes": ["Aligned by the mean electrostatic potential, HSE06's valence-band top lies 0.62 eV below r²SCAN's, and its conduction-band bottom 0.14 eV above r²SCAN's, whose gap is 1.48 eV with the supercell's settings. Unless it is said below, a deep level stays put while those edges move, so its depth changes by that edge's shift.", "The level (+1/−1) takes more than one electron at once (negative U), and there the charge 0 lies 0.44 eV higher.", "At a charge of +1, it has 1 Al at 1.69 Å, where Se had 1 Al at 2.40 Å, 1 Cu at 2.42 Å and 2 Zn at 2.45 Å (of which 1 Cu is now 3.46 Å away and 2 Zn are now 3.03 to 3.19 Å away), and lies 0.7 Å off the site. At a charge of −1, it has 1 Al at 1.69 Å, where Se had 1 Al at 2.40 Å, 1 Cu at 2.42 Å and 2 Zn at 2.45 Å (of which 1 Cu is now 2.74 Å away and 2 Zn are now 2.88 to 2.94 Å away), and lies 1.2 Å off the site, and 2 Zn atoms have moved 0.8 Å towards the defect's site.", "At a charge of −1 the defect can capture a hole from the valence-band top, which frees 1.20 eV. The atoms then move, by 6.6 amu^½ Å in mass-weighted distance, and give 0.44 eV to phonons, so the emission peaks at 0.76 eV. Of that relaxation, 0.06 eV is the correction for the cell's size, mostly for the ions' polarisation beyond it. The motion and its forces are only those within the cell. By the forces that set off that motion, the phonons' mean energy is 16 meV, and so the Huang–Rhys factor is 27. That makes the band 0.20 eV wide at half its height in the cold, and 0.36 eV at 300 K. The two states' parabolas cross 0.33 eV up, which is the classical barrier to capture without light. Any error in HSE06's gap passes into these energies. This capture is at the level (0/−1), 1.20 eV above the valence-band top and 1.04 eV below the conduction-band bottom. That isn't among the levels above, since the state at a charge of 0 misses being stable by 0.44 eV where it comes nearest. In that state, with one unpaired electron and 47% of the atoms' spin on two Zn, it has 1 Al at 1.71 Å, where Se had 1 Al at 2.40 Å, 1 Cu at 2.42 Å and 2 Zn at 2.45 Å (of which 1 Cu is now 3.25 Å away and 2 Zn are now 2.66 Å away), and lies 0.8 Å off the site. Stiff modes rule the phonons' mean energy, so the Huang–Rhys factor is a lower bound. In our tests in GaN, this method's emission peaks were 0.15 to 0.9 eV too low.", "Not every starting structure settled in the search for a distortion that traps an electron at a charge of +1, so a lower state at a charge of 0 may have been missed."]}, "run_times": {"this_property": ["Our DFT code, r²SCAN single point (8 atoms, 75 k-points): 11 s on 4 vCPUs (AMD EPYC).", "Our DFT code, HSE06 single point (8 atoms, 75 k-points): 30 s on 16 vCPUs (AMD EPYC).", "Our DFT code, r²SCAN single point with band energies (8 atoms, 5×5×5 k-mesh, bands at 4 k-points): 12 s on 4 vCPUs (AMD EPYC).", "Our DFT code, r²SCAN DFPT Γ-point phonons, permittivity and Born charges with their ground state (8 atoms, 147 k-points, further k-points of its own for the field's response): 46 s on 16 vCPUs (AMD EPYC).", "pydefect, finite-size charge corrections, 10 runs: 2 to 3 s each on 4 vCPUs (AMD EPYC), summing to 25 s.", "Its runs, timed or not, include those on the perfect crystal, and any on an element, but not those behind its hull of competing phases."]}}